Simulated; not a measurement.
{"formula": "SrCa4O5", "space_group": "C2/m", "property": "surface energy and band edges", "of": {"face": "(1 0 1)", "termination": "SrCa4O5, with SrCa4O5 at 2.44 Å beneath it as cut"}, "method": {"name": "r²SCAN on a slab, with HSE06 for the band edges that are marked so", "program": "dft", "known_error": "In our tests on ten faces, ionisation energies were on average 0.4 eV off in HSE06 and 0.8 in r²SCAN, and up to 1.1 and 1.7 too low (MgO), and seven faces' affinities 0.3 and 0.4 eV off on average, and up to 0.9 and 1.2; the surface energy is untested."}, "notes": ["The band edges are the crystal's own, and leave out the face's states in the gap.", "The cut breaks 13.5 Ca–O (2.35 to 2.48 Å) and 3.4 Sr–O (2.50 Å) bonds per nm², for the two new faces together.", "The slab is bare and stoichiometric. A learned potential (PET-OMat) chose its cut and starting positions, from which r²SCAN relaxed it, with its middle held. A reconstruction may have been missed.", "The remaining notes are on the crystal's structure and ground state.", "The gap in r²SCAN is typically 20 to 30% too narrow, by our tests."], "caution": "Some of these results are doubtful; see the notes after them.", "values": {"surface_energy_J_per_m2": 0.73, "ionisation_energy_eV": 4.25, "electron_affinity_eV": 0.17, "ionisation_energy_hse06_eV": 4.87, "electron_affinity_hse06_eV": -0.29, "gap_at_face_eV": 3.3, "filled_surface_states_above_valence_top_eV": 0.14, "empty_surface_states_below_conduction_bottom_eV": 0.64, "tensile_surface_stress_averaged_over_directions_N_per_m": 2.0, "outer_atoms_move_out_from_slab_middle_A": {"O": -0.06, "Ca": -0.06, "Sr": 0.08}}, "structure": {"cell": {"a": 11.429, "b": 3.44, "c": 8.452, "beta": 119.49}, "sites": [["Sr", "2a", 0, 0, 0], ["Ca", "4i", 0.1979, 0, 0.7962], ["Ca", "4i", 0.399, 0, 0.5952], ["O", "2c", 0, 0, 0.5], ["O", "4i", 0.2039, 0, 0.3082], ["O", "4i", 0.3951, 0, 0.1074]], "relaxed_in": "r²SCAN", "starting_structure": "a calculated one from the Alexandria database", "slab": {"atoms": 80, "thickness_A": 19.5, "surface_cell": {"a": 3.44, "b": 17.24, "gamma": 90.0}}}, "ground_state": {"method": "r²SCAN", "program": "dft", "energy_above_hull_meV_per_atom": 20, "magnetic_order": "none"}, "notes_on_the_results": {"notes": ["The lowest of the face's empty states lies only 0.81 eV under the vacuum level, and so may reach well outside the face."]}, "run_times": {"this_property": ["The learned potential PET-OMat, first guess at the structure, which DFT may not use (10 atoms): 9 s on 4 vCPUs (AMD EPYC).", "The learned potential PET-OMat, screening and relaxations of candidate slabs, 3 runs (at most 128 atoms): from 33 s (1 face) to 4.3 min (18 faces) on 16 vCPUs, summing to 5.6 min.", "r²SCAN relaxation in a fixed cell, 2 runs (50 atoms, cell with vacuum, 4 steps): 45 s (5 k-points) and 2.4 min (9 k-points) on 4 vCPUs (Intel Xeon).", "r²SCAN relaxation in a fixed cell, 4 runs (cell with vacuum): from 35 s (80 atoms, 5 k-points, 5 steps) to 58 s (80 atoms, 9 k-points, 4 steps) on 16 vCPUs (Intel Xeon), summing to 3.0 min.", "r²SCAN single point, 6 runs: from 15 s (10 atoms, 120 k-points) to 93 s (50 atoms, 12 k-points, cell with vacuum) on 4 vCPUs, summing to 4.3 min.", "r²SCAN single point, 6 runs (cell with vacuum): from 9 s (50 atoms, 4 k-points) to 63 s (80 atoms, 9 k-points) on 16 vCPUs, summing to 3.0 min.", "r²SCAN single point with band energies, 3 runs (cell with vacuum): from 1.9 min (80 atoms, 9 k-points, bands at 20 k-points) to 2.0 min (90 atoms, 6 k-points, bands at 17 k-points) on 16 vCPUs (Intel Xeon), summing to 6.0 min.", "r²SCAN single point with band energies, 2 runs (10 atoms, bands at 1 k-point): 6 s (36 k-points) and 7 s (54 k-points) on 4 vCPUs (Intel Xeon).", "HSE06 single point, 4 runs: from 8 s (10 atoms, 36 k-points) to 1.9 min (60 atoms, 4 k-points, cell with vacuum) on 16 vCPUs (Intel Xeon), summing to 4.3 min.", "Together these used 6.4 vCPU-hours.", "These runs were for 3 cuts of its faces together."]}}